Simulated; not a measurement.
{"fragment": "NH2", "formula": "H2N", "face": "NiAl(110)", "about": "Part of a network of reactions for the thermal atomic layer deposition of NiAl on itself. The slab was cut from the crystal at rev-vdW-DF2's lattice (a = 2.881 Å), and is 6.2 Å thick, with its lowest 50% of atoms held and Al and Ni outermost. In rev-vdW-DF2 it had the lowest surface energy of 8 endings of 5 low-index faces that aren't polar, each in its smallest cell, at chemical potentials midway between those of the film's equilibria with its two neighbouring solids. In rev-vdW-DF2's tests of this slab with Cl, CO and an adatom, a finer k-mesh than the energies' moved an energy of adsorption by up to 0.02 eV (1.2%), a wider cell (where the site was the same) by 0.01 eV (1.1%), and more held layers by 0.04 eV (2.9%), where the percentages are of those energies' mean size.", "method": "Plane-wave PAW DFT. rev-vdW-DF2 made the structures and vibrations, from starts that learned potentials proposed, and r²SCAN+rVV10, optB88-vdW and RPBE are single points on those structures. optB88-vdW is close kin to rev-vdW-DF2, so their agreement shows little, and RPBE has no dispersion, so it binds large fragments too weakly. A star marks what is adsorbed. Each fragment is alone in its cell on a clean face, where a film that grows is crowded and rough. Energies are electronic, with no zero-point energy unless they say so. The slab is Al32Ni32, with its lowest 32 atoms held, in a cell of 0.94 nm² by 22.5 Å, with a dipole correction. Its k-mesh is 2×2 shifted for structures and 3×3 for energies, which are extrapolated from a Gaussian smearing of 0.2 eV. Each energy had a search for lower electronic states. rev-vdW-DF2's also tested for a magnet, and the other methods have spin only where it found one. Free molecules and solids were relaxed in rev-vdW-DF2 too, in cells and meshes of their own, and each method has one cutoff for them and the slab. Atoms count as bonded within 1.22 times the sum of their covalent radii plus 0.1 Å, and hollows of different stacking aren't told apart. Wavenumbers are with the slab held still, so by the reduced mass the stretch of a bond to one of its atoms is too low, by up to about half where that atom is much the lighter.", "search": "The learned potential PET-MAD relaxed 32 starts, which were made by docking it at random sites. It then tried 16 changes to the lowest. Another learned potential relaxed 96 more starts. DFT relaxed 2 of the proposed structures.", "known_errors": ["Against 9 binding energies of H, O and small molecules on Ru, Rh and Ir, derived from measurements, the mean absolute error was 0.33 eV (29% of the mean size) in rev-vdW-DF2, 0.49 (43%) in r²SCAN+rVV10, 0.33 (29%) in optB88-vdW and 0.29 (25%) in RPBE. In rev-vdW-DF2, all of them were too strong. RPBE's error is mostly that of NH₃ and two alkanes, which it binds too weakly or not at all. In rev-vdW-DF2, 7 differences between them of over 0.2 eV (0.61 on average) were 25% off, and 100% had the right sign. So rev-vdW-DF2 missed our pass mark (0.2 eV and 25%, with differences under 50% off and 85% right in sign). Trends between faces are barely tested. No measured case had a halogen, a precursor or a large ligand, or was on Mo or a compound.", "A random 75 early fragments were searched again, about three times as hard and from another seed. In rev-vdW-DF2 that found a state over 0.1 eV lower (3% of a mean formation energy) in 6 of them, by at most 0.8 eV. The larger ones among them had had about 50 to 65 starts on PET-MAD, where later ones have 112."], "formation_energy_eV": {"reaction": "NH3(g) → NH2* + 0.5 H2(g)", "rev-vdW-DF2": -0.45, "r²SCAN+rVV10": -0.46, "optB88-vdW": -0.53, "RPBE": 0.02, "range": "0.55 eV, 151% of their mean size (0.08 eV without RPBE)", "signs": "too near zero to tell"}, "in_rev-vdW-DF2": {"bonded": "N to 2 Al", "bonds_to_the_slab_Å": {"N1–Al(s)": [2.02, 2.02]}, "own_bonds_Å": {"N1–H2": 1.03, "N1–H3": 1.03}, "bader_charge_e": -0.85, "bader_charges_e": {"N1": -1.57, "H2": 0.36, "H3": 0.36}, "work_function_eV": {"clean": 4.89, "with_it": 4.39}, "largest_move_of_a_slab_atom_Å": 0.17, "wavenumbers_cm-1": "167 277 424 552 702 759 1488 3289 3376", "poses_and_their_eV_above_it_on_the_structures_mesh": [["N to 2 Al", 0.0], ["N to 1 Al and 1 Ni", 0.01]], "structure_Å": "N1 0.00 0.00 1.62; H2 -0.68 0.48 2.23; H3 0.68 -0.48 2.23; Al(s) 0.80 1.13 0.16; Al(s) -0.80 -1.13 0.16"}, "run_times": ["a search for a fragment's poses with the learned potential PET-MAD (67 atoms): 60 s on 16 vCPUs (AMD EPYC).", "relaxations with a learned potential, and not DFT (67 atoms): 8 s on one shared H100.", "rev-vdW-DF2 relaxation of a slab, 3 runs (64 to 67 atoms): 23 to 36 s each on 16 vCPUs (AMD EPYC).", "rev-vdW-DF2 single point on a slab, with a search for lower electronic states, 4 runs (64 to 67 atoms): 11 to 148 s each on 16 vCPUs (AMD EPYC).", "r²SCAN+rVV10 single point on a slab, with a search for lower electronic states, 2 runs (64 to 67 atoms): 71 to 79 s each on 16 vCPUs (AMD EPYC).", "optB88-vdW single point on a slab, with a search for lower electronic states, 2 runs (64 to 67 atoms): 18 to 28 s each on 16 vCPUs (AMD EPYC).", "RPBE single point on a slab, with a search for lower electronic states, 2 runs (64 to 67 atoms): 17 to 21 s each on 16 vCPUs (AMD EPYC).", "rev-vdW-DF2 force constants of an adsorbate by finite differences in the DFT code (67 atoms): 142 s on 16 vCPUs (AMD EPYC)."]}